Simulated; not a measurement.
{"series": "Core levels after adsorption of single atoms on bare Cu(100)", "what_changes": "the element", "about": "These values are gathered from the members' own records, and the series may have further members that aren't given here. A pair of members is compared in the methods that have both. The methods disagree on it if two put it in opposite orders, each by more than any stated margin, and it's otherwise too close to tell if one is within that margin. Signs are counted likewise. A percentage is null where the mean size is within the margin. Agreement between methods doesn't show that they're right.", "quantities": [{"quantity": "shift from the substrate's own line, of a surface atom that the species has changed, in eV", "methods_and_checks": ["Plane-wave PAW DFT in VASP 6.6.1, as the difference of total energies with and without a core hole, corrected on a surface for the hole's periodic images. Each functional takes the same structure, which r²SCAN+rVV10 in our DFT code relaxed, mostly from a learned potential's proposal. Each element's binding energies are tied to one measured line, so the functionals' agreement on their size shows little, and it's their changes between members that test them. The runs have a frozen core, and on our test molecules r²SCAN's 2p shifts of Al, Si, P and S were on average 6 to 7% larger than all-electron PySCF's, by up to 0.6 eV, and some metals' were off by as large a share or more. A small shift whose initial- and final-state parts nearly cancel can be off by a larger one. A member with unlike atoms of an element gives the sort that its note names. Unless the quantity names an element, that atom can be of another element from one member to the next, as the one that binds comes first. Outside metals each face has its own zero, its vacuum level, so a change of binding energy between faces includes that of their potentials, and spectra wouldn't show it as it stands. Members can differ in their site and coverage, and their own records have the known errors."], "members": [{"member": "H", "note": "2p3/2 of surface Cu bonded to H and 8 Cu", "r²SCAN": -0.2, "RPBE": -0.2, "PBEsol": -0.21}, {"member": "N", "note": "2p3/2 of surface Cu bonded to 8 Cu, and to N of the species", "r²SCAN": -0.24, "RPBE": -0.22, "PBEsol": -0.21}, {"member": "O", "note": "2p3/2 of surface Cu bonded to 8 Cu, and to O of the species", "r²SCAN": -0.48, "RPBE": -0.47, "PBEsol": -0.47}, {"member": "F", "note": "2p3/2 of surface Cu bonded to 8 Cu, and to F of the species; its sort is unchecked against measurements", "r²SCAN": -0.64, "RPBE": -0.64, "PBEsol": -0.64}, {"member": "Cl", "note": "2p3/2 of surface Cu bonded to 8 Cu, and to Cl of the species", "r²SCAN": -0.29, "RPBE": -0.3, "PBEsol": -0.3}], "agreement": {"margin": 0.1, "all methods": {"on_each_member's_sign": {"agree": 5, "disagree": 0}, "on_each_pair's_order": {"agree": 7, "disagree": 0, "too_close_to_tell": 3}}, "RPBE against r²SCAN": {"on_each_member's_sign": {"agree": 5, "disagree": 0}, "on_each_pair's_order": {"agree": 7, "disagree": 0, "too_close_to_tell": 3}, "mean_difference": 0.004, "mean_absolute_difference_as_percent_of_the_mean_size": 2.2, "mean_absolute_difference_in_changes_between_members_as_percent_of_their_mean_size": 6.2}, "PBEsol against r²SCAN": {"on_each_member's_sign": {"agree": 5, "disagree": 0}, "on_each_pair's_order": {"agree": 7, "disagree": 0, "too_close_to_tell": 3}, "mean_difference": 0.004, "mean_absolute_difference_as_percent_of_the_mean_size": 3.2, "mean_absolute_difference_in_changes_between_members_as_percent_of_their_mean_size": 8.9}}}]}